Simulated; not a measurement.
{"step": "MoCl5* + SiH3* → MoCl4* + SiH3Cl*", "face": "tetragonal MoSi₂(112)", "about": "Part of a network of reactions for the thermal atomic layer deposition of MoSi2 on itself. The slab was cut from the crystal at rev-vdW-DF2's lattice (a = 3.215, c = 7.867 Å), and is 8.3 Å thick, with its lowest 57% of atoms held and Si outermost. In rev-vdW-DF2 it had the lowest surface energy of 19 endings of 9 low-index faces that aren't polar, each in its smallest cell, at chemical potentials midway between those of the film's equilibria with its two neighbouring solids. In rev-vdW-DF2's tests of this slab with Cl, CO and an adatom, a finer k-mesh than the energies' moved an energy of adsorption by up to 0.02 eV (1.8%), a wider cell (where the site was the same) by 0.03 eV (2.3%), and more held layers by 0.09 eV (7.4%), where the percentages are of those energies' mean size. Its outer atoms shift off their symmetric places, in patterns that lie within 0.02 eV a cell of one another. The film is taken to be this form of the crystal, though it may grow in another, or be amorphous.", "method": "Plane-wave PAW DFT in our DFT code. rev-vdW-DF2 made the structures and vibrations, from starts that learned potentials proposed, and r²SCAN+rVV10, optB88-vdW and RPBE are single points on those structures. optB88-vdW is close kin to rev-vdW-DF2, so their agreement shows little, and RPBE has no dispersion, so it binds large fragments too weakly. A star marks what is adsorbed. Each fragment is alone in its cell on a clean face, where a film that grows is crowded and rough. Energies are electronic, with no zero-point energy unless they say so. The slab is Mo24Si60, with its lowest 48 atoms held, in a cell of 1.24 nm² by 25 Å, with a dipole correction. Its k-mesh is 2×2 shifted for structures and 3×3 for energies, which are extrapolated from a Gaussian smearing of 0.2 eV. Each energy had a search for lower electronic states. rev-vdW-DF2's also tested for a magnet, and the other methods have spin only where it found one. Wavenumbers are with the slab held still, so by the reduced mass the stretch of a bond to one of its atoms is too low, by up to about half where that atom is much the lighter. Reactants and products are each at their lowest found, and apart, from runs that aren't among those timed here. For a metal complex that any cycle doses, a whole silane, H2, O2, O3 and N2O, that is only among the forms in which it lands from the gas. Atoms count as bonded within 1.22 times the sum of their covalent radii plus 0.1 Å, and hollows of different stacking aren't told apart.", "search": "The learned potential PET-MAD began 36 scans and 80 guesses with the bonds half made, and refined the lowest. Another learned potential climbed from 32 copies of the lowest tops. DFT tried 1 of the lowest paths, and a lower one may exist. Moves between sites and conformers are taken to be faster than the step. One calculator jumped between all these structures, which is the likely cause of any warning on its trajectory's energy.", "known_errors": ["Against 15 barriers of small molecules on Ru, Rh, Ir and NiAl, derived from measurements (three are those of functionals that match molecular beams, one of them RPBE), the mean absolute error was 0.41 eV (46% of the mean size) in rev-vdW-DF2, 0.50 (55%) in r²SCAN+rVV10, 0.35 (39%) in optB88-vdW and 0.16 (18%) in RPBE. On average rev-vdW-DF2 put the 7 from the gas 0.56 eV (77%) too low, the 5 splittings on the surface 0.29 eV (31%) too low and the 3 recombinations 0.28 eV (22%) too high. In rev-vdW-DF2, 29 differences between them of over 0.2 eV (0.87 on average) were 58% off, and 86% had the right sign. So rev-vdW-DF2 missed our pass mark (0.2 eV and 25%, with differences under 50% off and 85% right in sign). RPBE met it. Trends between faces are barely tested. No measured case had a halogen, a precursor or a large ligand, or was on Mo or a silicide.", "In all 26 whole reactions that were checked against tabulated enthalpies (of metal halides, carbonyls and RuO₄), all four methods put the way from the gaseous precursor to the film too far uphill, by a mean 1.6 to 1.9 eV a molecule (47% to 57% of the mean size). Their spread doesn't show this error, and how it's shared among the steps is unknown.", "A random 162 steps were searched again on PET-MAD alone, about three times as hard and from another seed. In rev-vdW-DF2 its top was over 0.1 eV lower (about 14% of a typical barrier) in 24, and that much higher in 11. Only 10 of the lower ones were converged saddles that lead to the products, and those were at most 0.5 eV lower.", "As a test of the program alone, VASP made r²SCAN+rVV10 single points on the same structures for 1099 steps of smaller fragments without spin. Its barriers differed from our DFT code's by a mean 0.004 eV (0.6% of their mean size), and by at most 0.03."], "outcome": "On the lowest proposed path DFT couldn't converge this step's saddle, so the barrier is only an estimate, which may be too high or too low. The top is no stationary point: DFT relaxed it with its reacting coordinates held where PET-MAD's path was highest, and with springs on any other bond within the adsorbate that was about to part. ", "reaction_energy_eV": {"rev-vdW-DF2": 0.68, "r²SCAN+rVV10": 0.69, "optB88-vdW": 0.6, "RPBE": 0.51, "range": "0.18 eV, 29% of their mean size (0.09 eV without RPBE)", "signs": "agree"}, "in_rev-vdW-DF2": {"apart": {"MoCl5*": "Mo to 2 Mo and 2 Si; Cl to 1 Si (×4)", "SiH3*": "Si to 1 Si", "MoCl4*": "Mo to 1 Mo and 2 Si; Cl to 1 Si (×3)", "SiH3Cl*": "no bond to the slab"}, "at_the_top": {"bonds_to_the_slab_Å": {"Mo1–Si(s)": [2.42, 2.58], "Mo1–Mo(s)": [3.27], "Cl2–Si(s)": [2.25], "Cl4–Si(s)": [2.34], "Cl5–Si(s)": [2.19], "Cl6–Si(s)": [2.39], "Si7–Si(s)": [2.38]}, "own_bonds_Å": {"Mo1–Cl3": 2.34, "Mo1–Cl4": 2.42, "Mo1–Cl5": 2.65, "Mo1–Cl6": 2.52, "Cl2–Si7": 2.62, "Si7–H8": 1.53, "Si7–H9": 1.49, "Si7–H10": 1.49}, "bader_charge_e": -1.78, "bader_charges_e": {"Mo1": 1.09, "Cl2": -0.68, "Cl3": -0.49, "Cl4": -0.55, "Cl5": -0.66, "Cl6": -0.57, "Si7": 1.99}, "work_function_eV": {"clean": 4.58, "with_it": 5.55}, "d_band_centre_of_the_bonded_atoms_when_clean_eV": -0.28, "moment_of_the_cell_μB": 1.06, "largest_move_of_a_slab_atom_Å": 0.48, "wavenumbers_cm-1": "83i 28 45 57 62 63 75 86 123 132 137 152 158 170 199 228 229 261 278 297 313 347 503 538 825 884 906 1869 2134 2159"}}, "notes": ["SiH3Cl* is taken as it lands from the gas, with no full bond from its Si to the slab. A form with one may be much lower, and may be the one in which it lands on another face.", "Past the top further bonds part, to give MoCl4* + SiH2Cl* + H*, so the path doesn't end at the equation's products, and any backward rate follows only from detailed balance."], "run_times": ["a search for a fragment's poses with the learned potential PET-MAD (90 atoms): 1,091 s on 16 vCPUs (AMD EPYC).", "a search for a step's saddles with the learned potential PET-MAD (94 atoms): 4,051 s on 16 vCPUs (AMD EPYC).", "rev-vdW-DF2 search for a saddle and its ends in our DFT code, with the learned potential PET-MAD choosing the steps, 2 runs (94 atoms): 2,368 to 5,044 s each on 16 vCPUs (AMD EPYC).", "rev-vdW-DF2 relaxation of a slab in our DFT code (84 atoms): 23 s on 16 vCPUs (AMD EPYC).", "rev-vdW-DF2 single point on a slab in our DFT code, with a search for lower electronic states, 3 runs (84 to 94 atoms): 16 to 208 s each on 16 vCPUs (AMD EPYC).", "r²SCAN+rVV10 single point on a slab in our DFT code, with a search for lower electronic states, 2 runs (84 to 94 atoms): 92 to 355 s each on 16 vCPUs (AMD EPYC).", "optB88-vdW single point on a slab in our DFT code, with a search for lower electronic states, 2 runs (84 to 94 atoms): 29 to 260 s each on 16 vCPUs (AMD EPYC).", "RPBE single point on a slab in our DFT code, with a search for lower electronic states, 2 runs (84 to 94 atoms): 41 to 199 s each on 16 vCPUs (AMD EPYC).", "searches for saddles and their ends with a learned potential, and not DFT (94 atoms): 39 s on one shared H100.", "rev-vdW-DF2 force constants of an adsorbate by finite differences in our DFT code, 2 runs (94 atoms): 642 to 839 s each on 16 vCPUs (AMD EPYC)."]}